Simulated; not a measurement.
{"material": "amorphous Zn₀.₉Al₀.₁O₁.₀₅ on GaN", "family": "amorphous insulators on GaN and silicon carbide", "design": {"channel": "GaN", "host": "Zn", "guest": "Al", "share": 0.1, "nitrogen": 0}, "what": "one periodic stack of amorphous Zn₀.₉Al₀.₁O₁.₀₅ and GaN(0001), with two interfaces", "formula": "Al8Ga120Zn67H18N120O88", "method": "Quenched from the melt with the learned potential PET-MAD, and partly relaxed in r²SCAN with the channel's inner planes held. The barriers use this stack's line-up, HSE06 edges for the channel, and dielectric-dependent PBE0 edges for the vibrating glass. The channel is two mirrored halves, whose backs are capped with hydrogen and face each other across a gap.", "check_against_measurements": {"summary": "Barriers for holes were compared with 18 photoemission values from three groups, mostly of simple oxides on GaN. A change of insulator within one group's values was 0.63 eV off, against 1.03 eV for predicting no change, but among the metal oxides alone it was hardly better than predicting no change. Barriers for electrons failed the same check (1.6 eV off, no better than no change), and oxynitrides, the interface's own dipole and the other properties are unchecked.", "properties": {"barrier for holes": {"bar": "missed, with an error in a change of 0.63 eV, where 0.5 was allowed and predicting no change gives 1.03", "least_change_taken_as_resolved": "0.65 eV"}}, "failed": {"barrier for electrons": "an error in a change of 1.63 eV, against a bar of 0.50 and 1.60 for predicting no change"}}, "known_limit": "Against 12 measured cases on GaN and SiC, ten of this method's conduction edges were within about 0.8 eV, as often high as low. MgO's was about 3 eV too low, and that of an oxide of Al and Ti 1.5 eV too high. So a change in the barrier for electrons between insulators was no better than predicting none.", "caveats": ["By our own rule, a cell is partly crystallised if its cations' strongest Bragg peak is over half a perfect crystal's. Glassy ones have 0.15 to 0.4 of it, and some lie between.", "The hybrid's gaps of these glasses can miss those of real films by about 2 eV either way. Silica's is 9.9 eV against a measured 8.9 (Afanas'ev and Stesmans, 2000), and MgO's barriers on GaN are 2.3 eV for holes and 0.1 for electrons, against a measured 1.2 and 2.8 (Supardan and colleagues, 2019)."], "against_photoemission": "This very pair wasn't compared. In the check's ZnO on GaN, the barrier for holes is 0.71 eV below one group's measured value. This design may miss by another amount.", "quench_ps": 15.0, "partly_crystallised": false, "strongest_bragg_peak_of_the_cations": 0.311, "barriers_ev": {"electrons": -0.338, "holes": 0.526}, "r2scan_gap_at_one_k_point_ev": 1.922, "largest_force_left_ev_angstrom": 0.058, "structure_from_learned_potential": {"lattice_angstrom": [[9.567, 5.524, 0.0], [-9.567, 5.524, 0.0], [0.0, 0.0, 50.799]], "sites_fractional": [["Ga", 0.9993, 0.4996, 0.5511], ["Ga", 0.1643, 0.8332, 0.5532], ["Ga", 0.9962, 0.997, 0.5522], ["Ga", 0.1636, 0.3329, 0.5517], ["Ga", 0.3347, 0.671, 0.5529], ["Ga", 0.3297, 0.1638, 0.5523], ["Ga", 0.4986, 0.498, 0.5519], ["Ga", 0.6653, 0.8292, 0.5512], ["Ga", 0.4964, 0.9982, 0.5526], ["Ga", 0.6622, 0.3307, 0.5515], ["Ga", 0.8298, 0.6641, 0.5528], ["Ga", 0.8305, 0.1628, 0.5516], ["N", 0.1672, 0.6678, 0.5401], ["N", 0.33, 0.9985, 0.5397], ["N", 0.1637, 0.1653, 0.5401], ["N", 0.3322, 0.5018, 0.5405], ["N", 0.4996, 0.834, 0.5398], ["N", 0.4955, 0.3302, 0.5396], ["N", 0.6646, 0.6609, 0.5389], ["N", 0.8314, 0.9972, 0.5393], ["N", 0.6631, 0.1642, 0.5399], ["N", 0.8308, 0.4979, 0.5399], ["N", 0.9962, 0.8306, 0.54], ["N", 0.9981, 0.3325, 0.5391], ["Ga", 0.1672, 0.6673, 0.5014], ["Ga", 0.3328, 0.9997, 0.5014], ["Ga", 0.1663, 0.1663, 0.5013], ["Ga", 0.3334, 0.5007, 0.5015], ["Ga", 0.4999, 0.8336, 0.5013], ["Ga", 0.4993, 0.3328, 0.5011], ["Ga", 0.6668, 0.6657, 0.5009], ["Ga", 0.8333, 0.9997, 0.501], ["Ga", 0.6661, 0.1661, 0.5013], ["Ga", 0.8329, 0.5001, 0.5012], ["Ga", 0.9995, 0.8328, 0.5015], ["Ga", 0.9998, 0.3332, 0.5009], ["N", 0.0, 0.5, 0.4886], ["N", 0.1667, 0.8333, 0.4886], ["N", 0.0, 0.0, 0.4886], ["N", 0.1667, 0.3333, 0.4886], ["N", 0.3333, 0.6667, 0.4886], ["N", 0.3333, 0.1667, 0.4886], ["N", 0.5, 0.5, 0.4886], ["N", 0.6667, 0.8333, 0.4886], ["N", 0.5, 0.0, 0.4886], ["N", 0.6667, 0.3333, 0.4886], ["N", 0.8333, 0.6667, 0.4886], ["N", 0.8333, 0.1667, 0.4886], ["Ga", 0.0, 0.5, 0.4501], ["Ga", 0.1667, 0.8333, 0.4501], ["Ga", 0.0, 0.0, 0.4501], ["Ga", 0.1667, 0.3333, 0.4501], ["Ga", 0.3333, 0.6667, 0.4501], ["Ga", 0.3333, 0.1667, 0.4501], ["Ga", 0.5, 0.5, 0.4501], ["Ga", 0.6667, 0.8333, 0.4501], ["Ga", 0.5, 0.0, 0.4501], ["Ga", 0.6667, 0.3333, 0.4501], ["Ga", 0.8333, 0.6667, 0.4501], ["Ga", 0.8333, 0.1667, 0.4501], ["N", 0.1667, 0.6667, 0.4375], ["N", 0.3333, 1.0, 0.4375], ["N", 0.1667, 0.1667, 0.4375], ["N", 0.3333, 0.5, 0.4375], ["N", 0.5, 0.8333, 0.4375], ["N", 0.5, 0.3333, 0.4375], ["N", 0.6667, 0.6667, 0.4375], ["N", 0.8333, 1.0, 0.4375], ["N", 0.6667, 0.1667, 0.4375], ["N", 0.8333, 0.5, 0.4375], ["N", 0.0, 0.8333, 0.4375], ["N", 1.0, 0.3333, 0.4375], ["Ga", 0.1667, 0.6667, 0.3989], ["Ga", 0.3333, 1.0, 0.3989], ["Ga", 0.1667, 0.1667, 0.3989], ["Ga", 0.3333, 0.5, 0.3989], ["Ga", 0.5, 0.8333, 0.3989], ["Ga", 0.5, 0.3333, 0.3989], ["Ga", 0.6667, 0.6667, 0.3989], ["Ga", 0.8333, 1.0, 0.3989], ["Ga", 0.6667, 0.1667, 0.3989], ["Ga", 0.8333, 0.5, 0.3989], ["Ga", 0.0, 0.8333, 0.3989], ["Ga", 1.0, 0.3333, 0.3989], ["N", 0.0, 0.5, 0.3863], ["N", 0.1667, 0.8333, 0.3863], ["N", 0.0, 0.0, 0.3863], ["N", 0.1667, 0.3333, 0.3863], ["N", 0.3333, 0.6667, 0.3863], ["N", 0.3333, 0.1667, 0.3863], ["N", 0.5, 0.5, 0.3863], ["N", 0.6667, 0.8333, 0.3863], ["N", 0.5, 0.0, 0.3863], ["N", 0.6667, 0.3333, 0.3863], ["N", 0.8333, 0.6667, 0.3863], ["N", 0.8333, 0.1667, 0.3863], ["Ga", 0.0, 0.5, 0.3478], ["Ga", 0.1667, 0.8333, 0.3478], ["Ga", 0.0, 0.0, 0.3478], ["Ga", 0.1667, 0.3333, 0.3478], ["Ga", 0.3333, 0.6667, 0.3478], ["Ga", 0.3333, 0.1667, 0.3478], ["Ga", 0.5, 0.5, 0.3478], ["Ga", 0.6667, 0.8333, 0.3478], ["Ga", 0.5, 0.0, 0.3478], ["Ga", 0.6667, 0.3333, 0.3478], ["Ga", 0.8333, 0.6667, 0.3478], ["Ga", 0.8333, 0.1667, 0.3478], ["N", 0.1667, 0.6667, 0.3352], ["N", 0.3333, 1.0, 0.3352], ["N", 0.1667, 0.1667, 0.3352], ["N", 0.3333, 0.5, 0.3352], ["N", 0.5, 0.8333, 0.3352], ["N", 0.5, 0.3333, 0.3352], ["N", 0.6667, 0.6667, 0.3352], ["N", 0.8333, 1.0, 0.3352], ["N", 0.6667, 0.1667, 0.3352], ["N", 0.8333, 0.5, 0.3352], ["N", 0.0, 0.8333, 0.3352], ["N", 1.0, 0.3333, 0.3352], ["H", 0.3333, 1.0, 0.3151], ["H", 0.1667, 0.1667, 0.3151], ["H", 0.3333, 0.5, 0.3151], ["H", 0.5, 0.8333, 0.3151], ["H", 0.6667, 0.6667, 0.3151], ["H", 0.6667, 0.1667, 0.3151], ["H", 0.8333, 0.5, 0.3151], ["H", 0.0, 0.8333, 0.3151], ["H", 1.0, 0.3333, 0.3151], ["Ga", 0.0054, 0.5039, 0.001], ["Ga", 0.1679, 0.8367, 0.0007], ["Ga", 0.9971, 0.0009, 0.9978], ["Ga", 0.1642, 0.3318, 0.9992], ["Ga", 0.3368, 0.6701, 0.0015], ["Ga", 0.3344, 0.1707, 0.9995], ["Ga", 0.5015, 0.502, 0.9987], ["Ga", 0.6671, 0.8326, 0.9995], ["Ga", 0.501, 0.0035, 0.0015], ["Ga", 0.6705, 0.3372, 0.9998], ["Ga", 0.8347, 0.6646, 0.9968], ["Ga", 0.832, 0.168, 0.0023], ["N", 0.1706, 0.6712, 0.0136], ["N", 0.3339, 0.0043, 0.0128], ["N", 0.165, 0.1652, 0.0119], ["N", 0.3323, 0.499, 0.0118], ["N", 0.5029, 0.8365, 0.013], ["N", 0.5026, 0.336, 0.012], ["N", 0.6692, 0.666, 0.0117], ["N", 0.8324, 0.9995, 0.0128], ["N", 0.6668, 0.1709, 0.0134], ["N", 0.8364, 0.5024, 0.0121], ["N", 0.9981, 0.8347, 0.011], ["N", 0.0016, 0.3357, 0.0131], ["Ga", 0.1673, 0.6674, 0.0516], ["Ga", 0.3332, 0.0008, 0.0512], ["Ga", 0.166, 0.1659, 0.0505], ["Ga", 0.3333, 0.4993, 0.0507], ["Ga", 0.501, 0.8338, 0.0513], ["Ga", 0.5004, 0.3338, 0.0506], ["Ga", 0.6674, 0.6663, 0.0503], ["Ga", 0.8334, 0.9992, 0.051], ["Ga", 0.6667, 0.1677, 0.0516], ["Ga", 0.8336, 0.5009, 0.0507], ["Ga", 0.9989, 0.8334, 0.0501], ["Ga", 0.0009, 0.3341, 0.0513], ["N", 0.0, 0.5, 0.0637], ["N", 0.1667, 0.8333, 0.0637], ["N", 0.0, 0.0, 0.0637], ["N", 0.1667, 0.3333, 0.0637], ["N", 0.3333, 0.6667, 0.0637], ["N", 0.3333, 0.1667, 0.0637], ["N", 0.5, 0.5, 0.0637], ["N", 0.6667, 0.8333, 0.0637], ["N", 0.5, 0.0, 0.0637], ["N", 0.6667, 0.3333, 0.0637], ["N", 0.8333, 0.6667, 0.0637], ["N", 0.8333, 0.1667, 0.0637], ["Ga", 0.0, 0.5, 0.1023], ["Ga", 0.1667, 0.8333, 0.1023], ["Ga", 0.0, 0.0, 0.1023], ["Ga", 0.1667, 0.3333, 0.1023], ["Ga", 0.3333, 0.6667, 0.1023], ["Ga", 0.3333, 0.1667, 0.1023], ["Ga", 0.5, 0.5, 0.1023], ["Ga", 0.6667, 0.8333, 0.1023], ["Ga", 0.5, 0.0, 0.1023], ["Ga", 0.6667, 0.3333, 0.1023], ["Ga", 0.8333, 0.6667, 0.1023], ["Ga", 0.8333, 0.1667, 0.1023], ["N", 0.1667, 0.6667, 0.1149], ["N", 0.3333, 1.0, 0.1149], ["N", 0.1667, 0.1667, 0.1149], ["N", 0.3333, 0.5, 0.1149], ["N", 0.5, 0.8333, 0.1149], ["N", 0.5, 0.3333, 0.1149], ["N", 0.6667, 0.6667, 0.1149], ["N", 0.8333, 1.0, 0.1149], ["N", 0.6667, 0.1667, 0.1149], ["N", 0.8333, 0.5, 0.1149], ["N", 0.0, 0.8333, 0.1149], ["N", 1.0, 0.3333, 0.1149], ["Ga", 0.1667, 0.6667, 0.1534], ["Ga", 0.3333, 1.0, 0.1534], ["Ga", 0.1667, 0.1667, 0.1534], ["Ga", 0.3333, 0.5, 0.1534], ["Ga", 0.5, 0.8333, 0.1534], ["Ga", 0.5, 0.3333, 0.1534], ["Ga", 0.6667, 0.6667, 0.1534], ["Ga", 0.8333, 1.0, 0.1534], ["Ga", 0.6667, 0.1667, 0.1534], ["Ga", 0.8333, 0.5, 0.1534], ["Ga", 0.0, 0.8333, 0.1534], ["Ga", 1.0, 0.3333, 0.1534], ["N", 0.0, 0.5, 0.166], ["N", 0.1667, 0.8333, 0.166], ["N", 0.0, 0.0, 0.166], ["N", 0.1667, 0.3333, 0.166], ["N", 0.3333, 0.6667, 0.166], ["N", 0.3333, 0.1667, 0.166], ["N", 0.5, 0.5, 0.166], ["N", 0.6667, 0.8333, 0.166], ["N", 0.5, 0.0, 0.166], ["N", 0.6667, 0.3333, 0.166], ["N", 0.8333, 0.6667, 0.166], ["N", 0.8333, 0.1667, 0.166], ["Ga", 0.0, 0.5, 0.2045], ["Ga", 0.1667, 0.8333, 0.2045], ["Ga", 0.0, 0.0, 0.2045], ["Ga", 0.1667, 0.3333, 0.2045], ["Ga", 0.3333, 0.6667, 0.2045], ["Ga", 0.3333, 0.1667, 0.2045], ["Ga", 0.5, 0.5, 0.2045], ["Ga", 0.6667, 0.8333, 0.2045], ["Ga", 0.5, 0.0, 0.2045], ["Ga", 0.6667, 0.3333, 0.2045], ["Ga", 0.8333, 0.6667, 0.2045], ["Ga", 0.8333, 0.1667, 0.2045], ["N", 0.1667, 0.6667, 0.2171], ["N", 0.3333, 1.0, 0.2171], ["N", 0.1667, 0.1667, 0.2171], ["N", 0.3333, 0.5, 0.2171], ["N", 0.5, 0.8333, 0.2171], ["N", 0.5, 0.3333, 0.2171], ["N", 0.6667, 0.6667, 0.2171], ["N", 0.8333, 1.0, 0.2171], ["N", 0.6667, 0.1667, 0.2171], ["N", 0.8333, 0.5, 0.2171], ["N", 0.0, 0.8333, 0.2171], ["N", 1.0, 0.3333, 0.2171], ["H", 0.3333, 1.0, 0.2372], ["H", 0.1667, 0.1667, 0.2372], ["H", 0.3333, 0.5, 0.2372], ["H", 0.5, 0.8333, 0.2372], ["H", 0.6667, 0.6667, 0.2372], ["H", 0.6667, 0.1667, 0.2372], ["H", 0.8333, 0.5, 0.2372], ["H", 0.0, 0.8333, 0.2372], ["H", 1.0, 0.3333, 0.2372], ["Zn", 0.0945, 0.2954, 0.8605], ["Zn", 0.4082, 0.8035, 0.7873], ["Zn", 0.6112, 0.7862, 0.6567], ["Zn", 0.9567, 0.4578, 0.6557], ["Al", 0.3503, 0.8019, 0.9032], ["O", 0.2912, 0.3072, 0.6416], ["O", 0.7314, 0.764, 0.798], ["O", 0.379, 0.2302, 0.8171], ["O", 0.4297, 0.7106, 0.8157], ["Zn", 0.8211, 0.6533, 0.6565], ["O", 0.3362, 0.4657, 0.7329], ["O", 0.2995, 0.4516, 0.9188], ["O", 0.2409, 0.1684, 0.7328], ["Zn", 0.2868, 0.6295, 0.6564], ["Al", 0.1833, 0.6841, 0.953], ["O", 0.1873, 0.8358, 0.9645], ["O", 0.954, 0.1337, 0.6416], ["O", 0.6574, 0.9193, 0.8581], ["Zn", 0.5858, 0.2791, 0.7376], ["Zn", 0.8592, 0.4358, 0.7699], ["O", 0.5718, 0.9468, 0.7705], ["O", 0.3893, 0.3028, 0.6886], ["Zn", 0.2689, 0.7892, 0.7071], ["O", 0.7989, 0.2908, 0.6363], ["O", 0.5097, 0.0175, 0.965], ["Zn", 0.4758, 0.6601, 0.7212], ["O", 0.7933, 0.0984, 0.8046], ["Zn", 0.159, 0.9947, 0.606], ["O", 0.2066, 0.7479, 0.7848], ["Al", 0.2758, 0.3131, 0.7119], ["O", 0.6656, 0.2829, 0.7723], ["Zn", 0.5162, 0.1329, 0.8997], ["Al", 0.9676, 0.1637, 0.9512], ["O", 0.4819, 0.1565, 0.6438], ["Zn", 0.8555, 0.4968, 0.7129], ["O", 0.3885, 0.1106, 0.8715], ["O", 0.4333, 0.8095, 0.7241], ["O", 0.0012, 0.5021, 0.5881], ["Zn", 0.2616, 0.9357, 0.8016], ["O", 0.9261, 0.416, 0.9157], ["Zn", 0.5743, 0.3476, 0.7985], ["Zn", 0.7501, 0.0874, 0.6389], ["Zn", 0.9943, 0.1651, 0.6043], ["Zn", 0.8169, 0.0754, 0.8428], ["Zn", 0.9914, 0.2494, 0.799], ["O", 0.177, 0.4776, 0.8745], ["Zn", 0.6602, 0.3152, 0.6563], ["O", 0.1847, 0.6178, 0.688], ["Zn", 0.1261, 0.4698, 0.9131], ["O", 0.4382, 0.6118, 0.6402], ["O", 0.5239, 0.4765, 0.784], ["Zn", 0.3659, 0.4994, 0.8819], ["O", 0.2783, 0.2941, 0.8687], ["Zn", 0.6668, 0.8595, 0.8926], ["Zn", 0.6366, 0.1256, 0.7959], ["Zn", 0.9948, 0.0166, 0.9093], ["O", 0.1511, 0.8323, 0.5893], ["Zn", 0.6603, 0.4914, 0.6064], ["O", 0.1309, 0.2977, 0.9632], ["Zn", 0.1759, 0.1517, 0.8143], ["O", 0.8188, 0.8607, 0.9098], ["Zn", 0.5075, 0.6566, 0.6053], ["Zn", 0.6839, 0.6157, 0.7082], ["Zn", 0.3143, 0.1579, 0.6596], ["O", 0.6596, 0.2825, 0.8259], ["O", 0.6811, 0.4683, 0.7305], ["O", 0.4735, 0.287, 0.9113], ["Zn", 0.0009, 0.6664, 0.605], ["O", 0.9975, 0.5737, 0.8409], ["O", 0.441, 0.9867, 0.8154], ["Zn", 0.9268, 0.8258, 0.7875], ["O", 0.0285, 0.1645, 0.8326], ["O", 0.1617, 0.2641, 0.7826], ["O", 0.3216, 0.8168, 0.6389], ["O", 0.8918, 0.6414, 0.7731], ["Zn", 0.3423, 0.4046, 0.769], ["Zn", 0.1235, 0.3005, 0.6575], ["O", 0.5914, 0.9, 0.6275], ["Zn", 0.742, 0.933, 0.7826], ["Zn", 0.6774, 0.1737, 0.9485], ["O", 0.6468, 0.0235, 0.6725], ["O", 0.4858, 0.4867, 0.9625], ["Zn", 0.4647, 0.4672, 0.662], ["O", 0.1214, 0.4624, 0.6405], ["Zn", 0.1605, 0.8275, 0.6541], ["O", 0.965, 0.0057, 0.9612], ["O", 0.343, 0.1793, 0.9627], ["O", 0.648, 0.4807, 0.6446], ["O", 0.8398, 0.1701, 0.5874], ["O", 0.7998, 0.8086, 0.6432], ["Zn", 0.4274, 0.5972, 0.9425], ["O", 0.9573, 0.1801, 0.9163], ["Zn", 0.5252, 0.3513, 0.9465], ["O", 0.4726, 0.9903, 0.5889], ["O", 0.4935, 0.4849, 0.589], ["Zn", 0.1026, 0.0955, 0.7599], ["O", 0.8795, 0.2519, 0.8653], ["O", 0.669, 0.7307, 0.7369], ["O", 0.3444, 0.6848, 0.5908], ["O", 0.0331, 0.5376, 0.9653], ["O", 0.3252, 0.1616, 0.5895], ["Zn", 0.5278, 0.8721, 0.9484], ["O", 0.3268, 0.7862, 0.8692], ["O", 0.1199, 0.9747, 0.7945], ["O", 0.1984, 0.6725, 0.9191], ["O", 0.8264, 0.6561, 0.5902], ["Al", 0.557, 0.9755, 0.7365], ["O", 0.6847, 0.1471, 0.9111], ["O", 0.9593, 0.4055, 0.7987], ["O", 0.9975, 0.5048, 0.7375], ["Zn", 0.0772, 0.6019, 0.8071], ["O", 0.8315, 0.1732, 0.966], ["Zn", 0.8089, 0.8056, 0.9467], ["O", 0.6493, 0.8113, 0.9633], ["Zn", 0.5778, 0.671, 0.8221], ["O", 0.1508, 0.8451, 0.7288], ["O", 0.6551, 0.3264, 0.5886], ["O", 0.5566, 0.6425, 0.686], ["Zn", 0.4746, 0.144, 0.8392], ["Zn", 0.1544, 0.6269, 0.8613], ["O", 0.3845, 0.9579, 0.9172], ["Zn", 0.3243, 0.0102, 0.9478], ["Zn", 0.2582, 0.2754, 0.9392], ["Zn", 0.4644, 0.9861, 0.6631], ["Al", 0.8576, 0.2507, 0.9006], ["Zn", 0.8129, 0.9311, 0.7263], ["Zn", 0.0717, 0.6984, 0.7547], ["Zn", 0.961, 0.9795, 0.6599], ["Zn", 0.116, 0.4653, 0.7134], ["Zn", 0.4917, 0.1585, 0.6058], ["O", 0.4913, 0.0903, 0.7288], ["O", 0.4926, 0.7736, 0.9137], ["Zn", 0.8533, 0.3767, 0.8376], ["Zn", 0.8305, 0.3293, 0.6002], ["O", 0.6845, 0.3446, 0.9621], ["O", 0.8351, 0.655, 0.9601], ["O", 0.8121, 0.3553, 0.6858], ["Zn", 0.7571, 0.1681, 0.6969], ["Zn", 0.6896, 0.6184, 0.7652], ["Zn", 0.4713, 0.8506, 0.8429], ["Zn", 0.3242, 0.3281, 0.6052], ["O", 0.9399, 0.9562, 0.6974], ["Zn", 0.1698, 0.5069, 0.6043], ["O", 0.9927, 0.9958, 0.5894], ["Zn", 0.3046, 0.0493, 0.7176], ["Zn", 0.8662, 0.4987, 0.945], ["O", 0.1633, 0.336, 0.5887], ["O", 0.2953, 0.9508, 0.6834], ["O", 0.9096, 0.9622, 0.761], ["O", 0.8689, 0.6588, 0.6939], ["Zn", 0.4193, 0.3773, 0.8401], ["Al", 0.4321, 0.8518, 0.6111], ["Zn", 0.0064, 0.84, 0.7082], ["O", 0.1859, 0.115, 0.9131], ["O", 0.1379, 0.9895, 0.6439], ["Zn", 0.8234, 0.8322, 0.6056], ["O", 0.6619, 0.798, 0.5861], ["O", 0.1344, 0.3197, 0.6959], ["O", 0.3383, 0.6853, 0.9645], ["Al", 0.3241, 0.1993, 0.8905], ["O", 0.7332, 0.0547, 0.7262], ["O", 0.5057, 0.5563, 0.8534], ["O", 0.9896, 0.6488, 0.643]]}, "structure_after_r2scan": {"lattice_angstrom": [[9.567, 5.524, 0.0], [-9.567, 5.524, 0.0], [0.0, 0.0, 50.799]], "sites_fractional": [["Ga", 0.9995, 0.4989, 0.5514], ["Ga", 0.1643, 0.8326, 0.5534], ["Ga", 0.9965, 0.9966, 0.5525], ["Ga", 0.1636, 0.3322, 0.5519], ["Ga", 0.3349, 0.6707, 0.5532], ["Ga", 0.3299, 0.1631, 0.5525], ["Ga", 0.4987, 0.4968, 0.552], ["Ga", 0.6653, 0.8285, 0.5516], ["Ga", 0.4968, 0.9972, 0.5531], ["Ga", 0.6624, 0.33, 0.5517], ["Ga", 0.83, 0.6634, 0.553], ["Ga", 0.8308, 0.1622, 0.5519], ["N", 0.1674, 0.6672, 0.5403], ["N", 0.3306, 0.9978, 0.54], ["N", 0.164, 0.1648, 0.5401], ["N", 0.3324, 0.5015, 0.5406], ["N", 0.4997, 0.8334, 0.5399], ["N", 0.4958, 0.3294, 0.5396], ["N", 0.6647, 0.6605, 0.539], ["N", 0.8314, 0.9964, 0.5394], ["N", 0.6632, 0.1633, 0.54], ["N", 0.8311, 0.4974, 0.54], ["N", 0.9965, 0.8302, 0.5401], ["N", 0.9982, 0.3319, 0.5392], ["Ga", 0.1673, 0.6673, 0.5016], ["Ga", 0.333, 0.9996, 0.5016], ["Ga", 0.1663, 0.1663, 0.5014], ["Ga", 0.3334, 0.5007, 0.5016], ["Ga", 0.4999, 0.8336, 0.5014], ["Ga", 0.4993, 0.3328, 0.5012], ["Ga", 0.6669, 0.6658, 0.5011], ["Ga", 0.8333, 0.9996, 0.5012], ["Ga", 0.666, 0.1659, 0.5015], ["Ga", 0.833, 0.5001, 0.5013], ["Ga", 0.9995, 0.8328, 0.5016], ["Ga", 0.9998, 0.3332, 0.5011], ["N", 0.0, 0.5, 0.4886], ["N", 0.1667, 0.8333, 0.4886], ["N", 0.0, 0.0, 0.4886], ["N", 0.1667, 0.3333, 0.4886], ["N", 0.3333, 0.6667, 0.4886], ["N", 0.3333, 0.1667, 0.4886], ["N", 0.5, 0.5, 0.4886], ["N", 0.6667, 0.8333, 0.4886], ["N", 0.5, 0.0, 0.4886], ["N", 0.6667, 0.3333, 0.4886], ["N", 0.8333, 0.6667, 0.4886], ["N", 0.8333, 0.1667, 0.4886], ["Ga", 0.0, 0.5, 0.4501], ["Ga", 0.1667, 0.8333, 0.4501], ["Ga", 0.0, 0.0, 0.4501], ["Ga", 0.1667, 0.3333, 0.4501], ["Ga", 0.3333, 0.6667, 0.4501], ["Ga", 0.3333, 0.1667, 0.4501], ["Ga", 0.5, 0.5, 0.4501], ["Ga", 0.6667, 0.8333, 0.4501], ["Ga", 0.5, 0.0, 0.4501], ["Ga", 0.6667, 0.3333, 0.4501], ["Ga", 0.8333, 0.6667, 0.4501], ["Ga", 0.8333, 0.1667, 0.4501], ["N", 0.1667, 0.6667, 0.4375], ["N", 0.3333, 1.0, 0.4375], ["N", 0.1667, 0.1667, 0.4375], ["N", 0.3333, 0.5, 0.4375], ["N", 0.5, 0.8333, 0.4375], ["N", 0.5, 0.3333, 0.4375], ["N", 0.6667, 0.6667, 0.4375], ["N", 0.8333, 1.0, 0.4375], ["N", 0.6667, 0.1667, 0.4375], ["N", 0.8333, 0.5, 0.4375], ["N", 0.0, 0.8333, 0.4375], ["N", 1.0, 0.3333, 0.4375], ["Ga", 0.1667, 0.6667, 0.3989], ["Ga", 0.3333, 1.0, 0.3989], ["Ga", 0.1667, 0.1667, 0.3989], ["Ga", 0.3333, 0.5, 0.3989], ["Ga", 0.5, 0.8333, 0.3989], ["Ga", 0.5, 0.3333, 0.3989], ["Ga", 0.6667, 0.6667, 0.3989], ["Ga", 0.8333, 1.0, 0.3989], ["Ga", 0.6667, 0.1667, 0.3989], ["Ga", 0.8333, 0.5, 0.3989], ["Ga", 0.0, 0.8333, 0.3989], ["Ga", 1.0, 0.3333, 0.3989], ["N", 0.0, 0.5, 0.3863], ["N", 0.1667, 0.8333, 0.3863], ["N", 0.0, 0.0, 0.3863], ["N", 0.1667, 0.3333, 0.3863], ["N", 0.3333, 0.6667, 0.3863], ["N", 0.3333, 0.1667, 0.3863], ["N", 0.5, 0.5, 0.3863], ["N", 0.6667, 0.8333, 0.3863], ["N", 0.5, 0.0, 0.3863], ["N", 0.6667, 0.3333, 0.3863], ["N", 0.8333, 0.6667, 0.3863], ["N", 0.8333, 0.1667, 0.3863], ["Ga", 0.0, 0.5, 0.3478], ["Ga", 0.1667, 0.8333, 0.3478], ["Ga", 0.0, 0.0, 0.3478], ["Ga", 0.1667, 0.3333, 0.3478], ["Ga", 0.3333, 0.6667, 0.3478], ["Ga", 0.3333, 0.1667, 0.3478], ["Ga", 0.5, 0.5, 0.3478], ["Ga", 0.6667, 0.8333, 0.3478], ["Ga", 0.5, 0.0, 0.3478], ["Ga", 0.6667, 0.3333, 0.3478], ["Ga", 0.8333, 0.6667, 0.3478], ["Ga", 0.8333, 0.1667, 0.3478], ["N", 0.1667, 0.6667, 0.3352], ["N", 0.3333, 1.0, 0.3352], ["N", 0.1667, 0.1667, 0.3352], ["N", 0.3333, 0.5, 0.3352], ["N", 0.5, 0.8333, 0.3352], ["N", 0.5, 0.3333, 0.3352], ["N", 0.6667, 0.6667, 0.3352], ["N", 0.8333, 1.0, 0.3352], ["N", 0.6667, 0.1667, 0.3352], ["N", 0.8333, 0.5, 0.3352], ["N", 0.0, 0.8333, 0.3352], ["N", 1.0, 0.3333, 0.3352], ["H", 0.3333, 1.0, 0.3151], ["H", 0.1667, 0.1667, 0.3151], ["H", 0.3333, 0.5, 0.3151], ["H", 0.5, 0.8333, 0.3151], ["H", 0.6667, 0.6667, 0.3151], ["H", 0.6667, 0.1667, 0.3151], ["H", 0.8333, 0.5, 0.3151], ["H", 0.0, 0.8333, 0.3151], ["H", 1.0, 0.3333, 0.3151], ["Ga", 0.0071, 0.5048, 0.001], ["Ga", 0.1696, 0.8374, 0.0005], ["Ga", 0.9985, 0.0012, 0.998], ["Ga", 0.1655, 0.3319, 0.9992], ["Ga", 0.338, 0.6704, 0.0014], ["Ga", 0.3358, 0.1709, 0.9995], ["Ga", 0.5029, 0.5023, 0.9987], ["Ga", 0.6683, 0.8331, 0.9996], ["Ga", 0.5025, 0.0041, 0.0015], ["Ga", 0.6719, 0.3376, 0.9998], ["Ga", 0.8359, 0.6646, 0.997], ["Ga", 0.8334, 0.1683, 0.0022], ["N", 0.1723, 0.6721, 0.0136], ["N", 0.3354, 0.0047, 0.0128], ["N", 0.1665, 0.1657, 0.012], ["N", 0.3337, 0.4994, 0.0117], ["N", 0.504, 0.8369, 0.0131], ["N", 0.5041, 0.3365, 0.012], ["N", 0.6705, 0.6666, 0.0118], ["N", 0.8338, 0.0001, 0.0128], ["N", 0.6685, 0.1714, 0.0134], ["N", 0.838, 0.5027, 0.0122], ["N", 0.9998, 0.835, 0.011], ["N", 0.0031, 0.3363, 0.013], ["Ga", 0.1675, 0.6676, 0.0515], ["Ga", 0.3333, 0.0008, 0.0511], ["Ga", 0.1662, 0.166, 0.0505], ["Ga", 0.3333, 0.4993, 0.0506], ["Ga", 0.5011, 0.8339, 0.0513], ["Ga", 0.5006, 0.3339, 0.0506], ["Ga", 0.6676, 0.6664, 0.0503], ["Ga", 0.8335, 0.9993, 0.051], ["Ga", 0.6669, 0.1678, 0.0515], ["Ga", 0.8338, 0.5009, 0.0507], ["Ga", 0.9991, 0.8335, 0.0501], ["Ga", 0.0011, 0.3342, 0.0512], ["N", 0.0, 0.5, 0.0637], ["N", 0.1667, 0.8333, 0.0637], ["N", 0.0, 0.0, 0.0637], ["N", 0.1667, 0.3333, 0.0637], ["N", 0.3333, 0.6667, 0.0637], ["N", 0.3333, 0.1667, 0.0637], ["N", 0.5, 0.5, 0.0637], ["N", 0.6667, 0.8333, 0.0637], ["N", 0.5, 0.0, 0.0637], ["N", 0.6667, 0.3333, 0.0637], ["N", 0.8333, 0.6667, 0.0637], ["N", 0.8333, 0.1667, 0.0637], ["Ga", 0.0, 0.5, 0.1023], ["Ga", 0.1667, 0.8333, 0.1023], ["Ga", 0.0, 0.0, 0.1023], ["Ga", 0.1667, 0.3333, 0.1023], ["Ga", 0.3333, 0.6667, 0.1023], ["Ga", 0.3333, 0.1667, 0.1023], ["Ga", 0.5, 0.5, 0.1023], ["Ga", 0.6667, 0.8333, 0.1023], ["Ga", 0.5, 0.0, 0.1023], ["Ga", 0.6667, 0.3333, 0.1023], ["Ga", 0.8333, 0.6667, 0.1023], ["Ga", 0.8333, 0.1667, 0.1023], ["N", 0.1667, 0.6667, 0.1149], ["N", 0.3333, 1.0, 0.1149], ["N", 0.1667, 0.1667, 0.1149], ["N", 0.3333, 0.5, 0.1149], ["N", 0.5, 0.8333, 0.1149], ["N", 0.5, 0.3333, 0.1149], ["N", 0.6667, 0.6667, 0.1149], ["N", 0.8333, 1.0, 0.1149], ["N", 0.6667, 0.1667, 0.1149], ["N", 0.8333, 0.5, 0.1149], ["N", 0.0, 0.8333, 0.1149], ["N", 1.0, 0.3333, 0.1149], ["Ga", 0.1667, 0.6667, 0.1534], ["Ga", 0.3333, 1.0, 0.1534], ["Ga", 0.1667, 0.1667, 0.1534], ["Ga", 0.3333, 0.5, 0.1534], ["Ga", 0.5, 0.8333, 0.1534], ["Ga", 0.5, 0.3333, 0.1534], ["Ga", 0.6667, 0.6667, 0.1534], ["Ga", 0.8333, 1.0, 0.1534], ["Ga", 0.6667, 0.1667, 0.1534], ["Ga", 0.8333, 0.5, 0.1534], ["Ga", 0.0, 0.8333, 0.1534], ["Ga", 1.0, 0.3333, 0.1534], ["N", 0.0, 0.5, 0.166], ["N", 0.1667, 0.8333, 0.166], ["N", 0.0, 0.0, 0.166], ["N", 0.1667, 0.3333, 0.166], ["N", 0.3333, 0.6667, 0.166], ["N", 0.3333, 0.1667, 0.166], ["N", 0.5, 0.5, 0.166], ["N", 0.6667, 0.8333, 0.166], ["N", 0.5, 0.0, 0.166], ["N", 0.6667, 0.3333, 0.166], ["N", 0.8333, 0.6667, 0.166], ["N", 0.8333, 0.1667, 0.166], ["Ga", 0.0, 0.5, 0.2045], ["Ga", 0.1667, 0.8333, 0.2045], ["Ga", 0.0, 0.0, 0.2045], ["Ga", 0.1667, 0.3333, 0.2045], ["Ga", 0.3333, 0.6667, 0.2045], ["Ga", 0.3333, 0.1667, 0.2045], ["Ga", 0.5, 0.5, 0.2045], ["Ga", 0.6667, 0.8333, 0.2045], ["Ga", 0.5, 0.0, 0.2045], ["Ga", 0.6667, 0.3333, 0.2045], ["Ga", 0.8333, 0.6667, 0.2045], ["Ga", 0.8333, 0.1667, 0.2045], ["N", 0.1667, 0.6667, 0.2171], ["N", 0.3333, 1.0, 0.2171], ["N", 0.1667, 0.1667, 0.2171], ["N", 0.3333, 0.5, 0.2171], ["N", 0.5, 0.8333, 0.2171], ["N", 0.5, 0.3333, 0.2171], ["N", 0.6667, 0.6667, 0.2171], ["N", 0.8333, 1.0, 0.2171], ["N", 0.6667, 0.1667, 0.2171], ["N", 0.8333, 0.5, 0.2171], ["N", 0.0, 0.8333, 0.2171], ["N", 1.0, 0.3333, 0.2171], ["H", 0.3333, 1.0, 0.2372], ["H", 0.1667, 0.1667, 0.2372], ["H", 0.3333, 0.5, 0.2372], ["H", 0.5, 0.8333, 0.2372], ["H", 0.6667, 0.6667, 0.2372], ["H", 0.6667, 0.1667, 0.2372], ["H", 0.8333, 0.5, 0.2372], ["H", 0.0, 0.8333, 0.2372], ["H", 1.0, 0.3333, 0.2372], ["Zn", 0.0984, 0.2934, 0.8606], ["Zn", 0.4139, 0.8046, 0.7879], ["Zn", 0.6093, 0.7743, 0.6559], ["Zn", 0.9557, 0.4563, 0.656], ["Al", 0.3554, 0.7998, 0.903], ["O", 0.2859, 0.3014, 0.6414], ["O", 0.7372, 0.7628, 0.7971], ["O", 0.3823, 0.2249, 0.8171], ["O", 0.4319, 0.7019, 0.8151], ["Zn", 0.8208, 0.6493, 0.6569], ["O", 0.3458, 0.4658, 0.7335], ["O", 0.3046, 0.4508, 0.9187], ["O", 0.248, 0.1705, 0.7331], ["Zn", 0.286, 0.6265, 0.6565], ["Al", 0.1868, 0.6852, 0.9527], ["O", 0.1918, 0.8372, 0.9643], ["O", 0.9512, 0.1306, 0.6422], ["O", 0.6635, 0.9256, 0.8592], ["Zn", 0.5861, 0.279, 0.7381], ["Zn", 0.8619, 0.4345, 0.7708], ["O", 0.5765, 0.9452, 0.7703], ["O", 0.3919, 0.303, 0.6883], ["Zn", 0.2692, 0.7868, 0.7074], ["O", 0.7986, 0.2903, 0.6364], ["O", 0.5134, 0.0191, 0.9652], ["Zn", 0.4779, 0.6605, 0.7215], ["O", 0.798, 0.0974, 0.8045], ["Zn", 0.1596, 0.9943, 0.6063], ["O", 0.2107, 0.7454, 0.7849], ["Al", 0.2818, 0.3149, 0.7122], ["O", 0.6671, 0.2836, 0.7727], ["Zn", 0.5226, 0.129, 0.8991], ["Al", 0.9695, 0.1626, 0.951], ["O", 0.4784, 0.1559, 0.6439], ["Zn", 0.8569, 0.5, 0.7139], ["O", 0.3942, 0.1091, 0.8715], ["O", 0.436, 0.81, 0.7239], ["O", 0.0018, 0.5012, 0.5884], ["Zn", 0.2671, 0.9355, 0.8009], ["O", 0.93, 0.4127, 0.9161], ["Zn", 0.5766, 0.3456, 0.7993], ["Zn", 0.7482, 0.0861, 0.6402], ["Zn", 0.9935, 0.1637, 0.605], ["Zn", 0.8218, 0.0754, 0.8425], ["Zn", 0.9968, 0.2494, 0.799], ["O", 0.1818, 0.4766, 0.8745], ["Zn", 0.659, 0.3108, 0.6568], ["O", 0.1863, 0.6158, 0.6882], ["Zn", 0.1307, 0.469, 0.9128], ["O", 0.4342, 0.6042, 0.6398], ["O", 0.5296, 0.4835, 0.7865], ["Zn", 0.3698, 0.497, 0.8814], ["O", 0.2798, 0.2888, 0.8695], ["Zn", 0.673, 0.8622, 0.893], ["Zn", 0.6416, 0.1248, 0.7956], ["Zn", 0.0, 0.0129, 0.91], ["O", 0.1511, 0.8317, 0.5895], ["Zn", 0.6615, 0.4898, 0.6068], ["O", 0.1325, 0.2958, 0.9633], ["Zn", 0.1793, 0.1492, 0.814], ["O", 0.8227, 0.8595, 0.9102], ["Zn", 0.5063, 0.6516, 0.605], ["Zn", 0.6832, 0.6144, 0.7081], ["Zn", 0.311, 0.1555, 0.6598], ["O", 0.6638, 0.2808, 0.8265], ["O", 0.68, 0.4693, 0.7314], ["O", 0.4775, 0.2818, 0.9118], ["Zn", 0.0014, 0.6655, 0.6052], ["O", 0.002, 0.5733, 0.8413], ["O", 0.4452, 0.9832, 0.8146], ["Zn", 0.932, 0.8257, 0.7871], ["O", 0.0338, 0.1637, 0.8325], ["O", 0.1682, 0.2654, 0.7826], ["O", 0.322, 0.8151, 0.6394], ["O", 0.8954, 0.6386, 0.7733], ["Zn", 0.3492, 0.4061, 0.7695], ["Zn", 0.1217, 0.2974, 0.658], ["O", 0.5917, 0.8963, 0.6289], ["Zn", 0.7463, 0.9315, 0.7825], ["Zn", 0.68, 0.1745, 0.9484], ["O", 0.6442, 0.0403, 0.6732], ["O", 0.4886, 0.4874, 0.9625], ["Zn", 0.4623, 0.4625, 0.6618], ["O", 0.1195, 0.4593, 0.641], ["Zn", 0.1599, 0.825, 0.6543], ["O", 0.9662, 0.0049, 0.9615], ["O", 0.3458, 0.1801, 0.9629], ["O", 0.6471, 0.4774, 0.6449], ["O", 0.8403, 0.1691, 0.5876], ["O", 0.7995, 0.8041, 0.6432], ["Zn", 0.4327, 0.5991, 0.942], ["O", 0.9614, 0.177, 0.9163], ["Zn", 0.5287, 0.3526, 0.9464], ["O", 0.4759, 0.9892, 0.5895], ["O", 0.494, 0.482, 0.589], ["Zn", 0.1067, 0.0981, 0.7596], ["O", 0.8855, 0.2514, 0.8655], ["O", 0.6715, 0.731, 0.7368], ["O", 0.345, 0.6842, 0.5911], ["O", 0.0366, 0.5398, 0.9654], ["O", 0.3258, 0.1604, 0.5896], ["Zn", 0.5296, 0.8735, 0.9483], ["O", 0.3352, 0.7836, 0.869], ["O", 0.1242, 0.973, 0.7944], ["O", 0.202, 0.6718, 0.9188], ["O", 0.8265, 0.655, 0.5902], ["Al", 0.5598, 0.975, 0.7365], ["O", 0.6896, 0.1436, 0.9112], ["O", 0.9636, 0.4048, 0.7991], ["O", 0.9984, 0.502, 0.7376], ["Zn", 0.0835, 0.601, 0.8076], ["O", 0.8338, 0.1727, 0.966], ["Zn", 0.8091, 0.8035, 0.9469], ["O", 0.6504, 0.8121, 0.9635], ["Zn", 0.5702, 0.6446, 0.8181], ["O", 0.1512, 0.8427, 0.7293], ["O", 0.6554, 0.3252, 0.5887], ["O", 0.5557, 0.6397, 0.6857], ["Zn", 0.4782, 0.1366, 0.8389], ["Zn", 0.1602, 0.627, 0.8612], ["O", 0.3901, 0.9555, 0.9174], ["Zn", 0.326, 0.0125, 0.9469], ["Zn", 0.2617, 0.2758, 0.9392], ["Zn", 0.4598, 0.986, 0.6638], ["Al", 0.8622, 0.2484, 0.9006], ["Zn", 0.8152, 0.9313, 0.7264], ["Zn", 0.0758, 0.6956, 0.7551], ["Zn", 0.9597, 0.9759, 0.6599], ["Zn", 0.1118, 0.4614, 0.7131], ["Zn", 0.4921, 0.1575, 0.6061], ["O", 0.4925, 0.0895, 0.7296], ["O", 0.4967, 0.7714, 0.9141], ["Zn", 0.858, 0.3757, 0.838], ["Zn", 0.8304, 0.3277, 0.6004], ["O", 0.6877, 0.3454, 0.9623], ["O", 0.8368, 0.654, 0.9604], ["O", 0.8151, 0.3602, 0.6863], ["Zn", 0.7595, 0.175, 0.6982], ["Zn", 0.6957, 0.6185, 0.7648], ["Zn", 0.4807, 0.8374, 0.843], ["Zn", 0.3232, 0.326, 0.6053], ["O", 0.9433, 0.9573, 0.6974], ["Zn", 0.1692, 0.5047, 0.6049], ["O", 0.9931, 0.9956, 0.5896], ["Zn", 0.3046, 0.0447, 0.7185], ["Zn", 0.8695, 0.497, 0.9448], ["O", 0.1628, 0.3349, 0.5889], ["O", 0.2906, 0.9473, 0.6839], ["O", 0.915, 0.9628, 0.7607], ["O", 0.8695, 0.6595, 0.6943], ["Zn", 0.4214, 0.3679, 0.8412], ["Al", 0.4343, 0.8506, 0.6119], ["Zn", 0.0088, 0.8405, 0.7085], ["O", 0.1913, 0.11, 0.9139], ["O", 0.1362, 0.9859, 0.6441], ["Zn", 0.8237, 0.8312, 0.6057], ["O", 0.6608, 0.7979, 0.5865], ["O", 0.1396, 0.321, 0.6964], ["O", 0.3407, 0.6854, 0.9645], ["Al", 0.3281, 0.1948, 0.8909], ["O", 0.7364, 0.0559, 0.7264], ["O", 0.5085, 0.5502, 0.8528], ["O", 0.9897, 0.6471, 0.6432]]}, "definitions": "The barrier for holes is the channel's valence edge less the insulator's, and that for electrons is the insulator's conduction edge less the channel's. By our own rule, the glass's valence edge passes over one filled level for every 20 anions, which in oxides usually puts it 0.2 to 0.7 eV under the highest, and with nitrogen can put it further. Its conduction edge passes over up to as many empty levels that are spread over fewer than ten atoms.", "run_times": ["r²SCAN and HSE06 on the channel's crystal (4 atoms): 11 s on 16 vCPUs (Intel Xeon).", "melt, quench and vibrations of the glass with PET-MAD, 6 runs (131 atoms): 2,830 to 7,394 s each on 4 vCPUs (AMD EPYC).", "r²SCAN relaxation of the glass in the DFT code, 6 runs (131 atoms): 247 to 919 s each on 16 vCPUs (AMD EPYC).", "levels of the glass in the DFT code, once with HSE06 and twice with dielectric-dependent PBE0, 6 runs (131 atoms): 426 to 666 s each on 16 vCPUs (AMD EPYC).", "melt and quench of the insulator on the channel with PET-MAD, 10 runs (331 atoms): 1,377 to 3,104 s each on 16 vCPUs (AMD EPYC).", "r²SCAN relaxation of the stack in the DFT code, 10 runs (421 atoms): 459 to 1,028 s each on 16 vCPUs (AMD EPYC, Intel Xeon)."]}